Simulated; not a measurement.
{"formula": "CaO", "space_group": "Cmcm", "property": "Bader charges", "method": {"name": "r²SCAN, with Bader's analysis of the density", "program": "our DFT code", "known_error": "In our tests on over 100 crystals, our DFT code's and VASP's mean charges of an element differed by 0.01 e in the median, and by about 0.3 e at most, in perchlorates, where our DFT code's match a calculation with all the electrons."}, "notes": ["A Bader charge is not an oxidation state: in a salt it's usually smaller, and in an alloy it also counts how the atoms share the space.", "Our own script averages the atoms' charges, and gives any maximum of the density on a bond between two like atoms of a non-metal or metalloid to those atoms.", "The remaining notes are on the crystal's structure and ground state.", "The gap in r²SCAN is typically 20 to 30% too narrow, by our tests."], "structure": {"cell": {"a": 3.539, "b": 14.177, "c": 4.755}, "sites": [["Ca", "4c", 0, 0.0791, 0.25], ["Ca", "4c", 0, 0.3133, 0.25], ["O", "4c", 0, 0.6862, 0.25], ["O", "4c", 0, 0.9192, 0.25]], "relaxed_in": "r²SCAN", "starting_structure": "a calculated one from the Open Quantum Materials Database"}, "values": {"mean_charges_e": {"Ca": 1.52, "O": -1.52}, "mean_basin_volumes_Å3": {"Ca": 12.3, "O": 17.5}}, "ground_state": {"method": "r²SCAN", "program": "our DFT code", "energy_above_hull_meV_per_atom": 96, "magnetic_order": "none"}, "notes_on_the_results": {"notes": ["The remaining notes are on the crystal's structure and ground state.", "The crystal lies 96 meV per atom above another structure of this formula, a measured one (COD 9006712) in space group Fm-3m."]}, "run_times": {"this_property": ["Our DFT code, r²SCAN single point with Bader charges (8 atoms, 360 k-points): 12 s on 4 vCPUs (AMD EPYC)."]}}